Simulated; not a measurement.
{"series": "decomposition of an adsorbed fragment, as the site changes (reaction: AsH₂* → AsH* + H*; crystal: Ge; face: (001)-2×1; cover of the other sites: none; other atom's group: H)", "what_changes": "the site", "about": "These values are gathered from the members' own records, and the series may have further members that aren't given here. A pair of members is compared in the methods that have both. The methods disagree on it if two put it in opposite orders, each by more than any stated margin, and it's otherwise too close to tell if one is within that margin. Signs are counted likewise. A percentage is null where the mean size is within the margin. Agreement between methods doesn't show that they're right.", "quantities": [{"quantity": "the reaction energy, in eV", "methods_and_checks": ["Plane-wave PAW DFT on slabs in the DFT code, with no zero-point terms. A learned potential proposed the structures, r²SCAN+rVV10 converged them, and any other method is a single point on those. This sort of step missed our check against measurements. Against a barrier that we estimated from the measured lifetime of SiH₃ on Si(001) and an assumed prefactor, with zero-point terms added and the lowest of our mechanisms, r²SCAN+rVV10 was 0.34 eV too low (36% of its size). On the same structures the error was 0.34 eV (37%) in HSE06-D3(BJ), 0.53 eV (56%) in rev-vdW-DF2, 0.40 eV (43%) in RPBE. RPBE has no dispersion term, so can put a state that dispersion binds, as it does a large adsorbed molecule, far too high. The methods' agreement is therefore also counted without it."], "members": [{"member": "at neighbouring atoms of two dimers in one row (Ge–AsH₂ and Ge–H)", "r²SCAN+rVV10": -0.73, "HSE06-D3(BJ)": -0.65, "rev-vdW-DF2": -0.41, "RPBE": -0.37}, {"member": "at the two atoms of one dimer (Ge–AsH₂ and Ge–H)", "note": "Its own record lists a doubt.", "r²SCAN+rVV10": -0.29, "HSE06-D3(BJ)": -0.2, "rev-vdW-DF2": -0.16, "RPBE": -0.11}], "agreement": {"margin": 0.03, "all methods but RPBE": {"on_each_member's_sign": {"agree": 2, "disagree": 0}, "on_each_pair's_order": {"agree": 1, "disagree": 0}}, "all methods": {"on_each_member's_sign": {"agree": 2, "disagree": 0}, "on_each_pair's_order": {"agree": 1, "disagree": 0}}, "HSE06-D3(BJ) against r²SCAN+rVV10": {"on_each_member's_sign": {"agree": 2, "disagree": 0}, "on_each_pair's_order": {"agree": 1, "disagree": 0}, "mean_difference": 0.085, "mean_absolute_difference_as_percent_of_the_mean_size": 16.7, "mean_absolute_difference_in_changes_between_members_as_percent_of_their_mean_size": 2.3}, "rev-vdW-DF2 against r²SCAN+rVV10": {"on_each_member's_sign": {"agree": 2, "disagree": 0}, "on_each_pair's_order": {"agree": 1, "disagree": 0}, "mean_difference": 0.225, "mean_absolute_difference_as_percent_of_the_mean_size": 44.1, "mean_absolute_difference_in_changes_between_members_as_percent_of_their_mean_size": 43.2}, "RPBE against r²SCAN+rVV10": {"on_each_member's_sign": {"agree": 2, "disagree": 0}, "on_each_pair's_order": {"agree": 1, "disagree": 0}, "mean_difference": 0.27, "mean_absolute_difference_as_percent_of_the_mean_size": 52.9, "mean_absolute_difference_in_changes_between_members_as_percent_of_their_mean_size": 40.9}}}]}